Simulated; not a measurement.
{"formula": "MgCd4O5", "space_group": "I-4", "property": "Bader charges", "method": {"name": "r²SCAN, with Bader's analysis of the density", "program": "our DFT code", "known_error": "In our tests on over 100 crystals, our DFT code's and VASP's mean charges of an element differed by 0.01 e in the median, and by about 0.3 e at most, in perchlorates, where our DFT code's match a calculation with all the electrons."}, "notes": ["Sites are numbered by element in the order of the structure's list, and are given only where an element's atoms differ by 0.05 e or more.", "A Bader charge is not an oxidation state: in a salt it's usually smaller, and in an alloy it also counts how the atoms share the space.", "Our own script averages the atoms' charges, and gives any maximum of the density on a bond between two like atoms of a non-metal or metalloid to those atoms.", "The remaining notes are on the crystal's structure and ground state.", "Another structure of this formula, one from Alexandria in space group I4/m, lies 56 meV per atom below the crystal.", "The gap of an oxide of Zn, Cd, In or tetravalent Sn in r²SCAN is often half the real one."], "values": {"mean_charges_e": {"Mg": 1.73, "Cd": 1.19, "O": -1.3}, "charges_of_unlike_sites_e": {"O1": -1.21, "O2": -1.32}, "mean_basin_volumes_Å3": {"Mg": 5.2, "Cd": 17.4, "O": 15.6}}, "structure": {"cell": {"a": 7.829, "c": 4.982}, "sites": [["Mg", "2a", 0, 0, 0], ["Cd", "8g", 0.1029, 0.2948, 0.5019], ["O", "2c", 0, 0.5, 0.25], ["O", "8g", 0.0898, 0.8146, 0.7725]], "relaxed_in": "r²SCAN", "starting_structure": "a calculated one, made by putting other elements into a structure from the Materials Project or the Crystallography Open Database and relaxing it with the learned potential PET-OMat"}, "ground_state": {"method": "r²SCAN", "program": "our DFT code", "energy_above_hull_meV_per_atom": 102, "magnetic_order": "none"}, "run_times": {"this_property": ["Our DFT code, r²SCAN single point with Bader charges (10 atoms, 256 k-points): 20 s on 4 vCPUs (AMD EPYC)."]}}